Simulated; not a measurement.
{"formula": "LaSb3Te6", "space_group": "P2_1/m", "property": "point defect", "of": {"defect": "Sn on Sb's site", "site": ["Sb", "2e", 0.6073, 0.25, 0.1432]}, "method": {"name": "HSE06 supercell at one k-point, with the atoms held where r²SCAN+rVV10 left them after a search in PBEsol, and corrected for its size", "program": "VASP 6.6.1, with our DFT code for the band gap and the permittivities, and pydefect 0.10.1 for the correction"}, "notes": ["Only the nearest neighbours are listed, so longer bonds may be left out.", "The remaining notes are on the crystal's structure and ground state.", "Without spin–orbit coupling, a narrow gap in r²SCAN+rVV10 of a compound of Sb, Te, Hg or Tl can be too wide as well as too narrow.", "With spin–orbit coupling a gap in r²SCAN+rVV10 is usually too narrow, so it needn't be nearer the real one than the gap without."], "caution": "Some of these results are doubtful; see the notes after them.", "values": {"host_band_gap_eV": 0.83, "stable_charges": [0, -1], "transition_levels": [{"charges": "0/-1", "above_valence_band_eV": null, "below_conduction_band_eV": null}]}, "structure": {"cell": {"a": 13.04, "b": 4.298, "c": 13.028, "beta": 109.71}, "sites": [["La", "2e", 0.1941, 0.25, 0.0425], ["Sb", "2e", 0.3466, 0.25, 0.4537], ["Sb", "2e", 0.6073, 0.25, 0.1432], ["Sb", "2e", 0.9508, 0.25, 0.6917], ["Te", "2e", 0.1286, 0.25, 0.476], ["Te", "2e", 0.2346, 0.25, 0.798], ["Te", "2e", 0.5659, 0.25, 0.3867], ["Te", "2e", 0.6013, 0.25, 0.9208], ["Te", "2e", 0.756, 0.25, 0.7456], ["Te", "2e", 0.9743, 0.25, 0.1141]], "relaxed_in": "r²SCAN+rVV10", "starting_structure": "a guess, made by putting other elements into a known structure and scaling its cell"}, "ground_state": {"method": "r²SCAN+rVV10", "program": "our DFT code", "energy_above_hull_meV_per_atom": 33, "magnetic_order": "none"}, "notes_on_the_results": {"notes": ["Charges from +1 to −1 were calculated, in a supercell of 60 atoms whose images lie 12.9 Å apart. There, at one mean-value k-point, away from Γ, VASP relaxed ten defect structures with PBEsol, and then, with r²SCAN+rVV10, the best at each charge that the defect held. A relaxation stops, often at its first step in the second functional, once it is predicted to gain under 4 meV more in the first or 8 meV in the second, and that gain is counted. One that runs out of steps may have up to 50 meV left. The size correction (after Kumagai and Oba) uses a static permittivity of 23 to 55 by axis. Of three sites it is on the one that is lowest at a charge of −1, by 0.01 and 0.07 eV in PBEsol. Its other charges were started only there, and on another site its levels may differ.", "VASP then ran HSE06 on two of the defect's structures and on the perfect cell, with the atoms held. Those are the states that were stable in r²SCAN or might become so, and the hybrid hasn't tested any other charge. The valence-band top is the perfect cell's highest level, moved by r²SCAN's step from its k-point to the true top, and the gap of 0.8 eV is HSE06's by our DFT code. These values leave out spin–orbit coupling, which narrows the ground state's gap by 0.18 eV.", "A carrier is widely spread in the hybrid. In so small a cell its exchange with itself and the size correction then make its level too deep, so that isn't settled. In our tests such acceptors came out 0.15 to 0.35 eV deeper than measured.", "As the Fermi level rises through the gap, the defect's charge goes from 0 to −1. (0/−1) isn't settled, and came out 0.02 eV above the valence-band top and 0.81 eV below the conduction-band bottom. No positive state was found to be stable in the gap.", "Counting from the valence-band top, the study from r²SCAN+rVV10's energies, in the same gap, has (0/−1) shallow, under 0.01 eV from the valence-band top by a hydrogen-like model.", "At a charge of −1, it has 6 Te at 2.98 to 3.34 Å, where Sb had 6 Te at 2.87 to 3.39 Å. At a charge of 0, with one unpaired electron and 37% of the atoms' spin on one Sn and five Te, it has 6 Te at 2.97 to 3.34 Å, where Sb had 6 Te at 2.87 to 3.39 Å.", "At a charge of 0 a carrier has a wide orbital, which in so small a cell gains up to 0.06 eV too much by exchange with itself, so it may be bound that much less.", "The remaining notes are on the crystal's structure and ground state.", "The ground state's band edges weren't searched for again with spin–orbit coupling, so its gap with that may be too wide."], "on_the_method": {"known_error": "Twenty donors' levels were 0.13 eV from measured ones on average, but the eight deeper than 0.1 eV were 0.3 off and the worst 1.2."}}, "run_times": {"this_property": ["Our DFT code, r²SCAN single point (20 atoms, 18 k-points): 24 s on 4 vCPUs (AMD EPYC).", "Our DFT code, r²SCAN single point (20 atoms, 56 k-points): 14 s on 16 vCPUs (AMD EPYC).", "Our DFT code, r²SCAN single point with band energies, 5 runs (20 atoms): from 13 s (36 k-points, bands at 4 k-points) to 44 s (40 k-points, bands at 86 k-points) on 16 vCPUs, summing to 2.1 min.", "Our DFT code, HSE06 single point with band energies (20 atoms, 18 k-points, bands at 3 k-points): 3.8 min on 32 vCPUs (Intel Xeon).", "Our DFT code, r²SCAN DFPT Γ-point phonons, permittivity and Born charges with their ground state (20 atoms, 56 k-points, 312-point k-mesh for the density and further k-points of its own for the field's response): 5.5 min on 32 vCPUs (AMD EPYC).", "pydefect, finite-size charge corrections, 10 runs: 2 to 3 s each on 4 vCPUs (AMD EPYC), summing to 23 s.", "Its runs, timed or not, include those on the perfect crystal, and the semilocal search for the defect's structures."]}}